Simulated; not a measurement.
{"subject": "InAlP₂ with Sn on 3.12% of the In sites (3.4×10²⁰ cm⁻³)", "series": ["Dopants on 3.12% of the In sites of InAlP₂ (3.4×10²⁰ cm⁻³)", "Sn on In in InAlP₂"], "host": {"name": "InAlP₂", "space_group": "P-4m2", "conventional_vectors_ang": {"a": [0.0, -4.016, 0.0], "b": [4.016, 0.0, 0.0], "c": [0.0, 0.0, 5.694]}, "about": "Its lattice was relaxed beforehand in our DFT code, with r²SCAN. It's an ordered model of an alloy whose real crystals are usually disordered.", "conduction_edge_at": "M", "valence_edge_at": "Γ"}, "cell": {"about": "One neutral dopant in a periodic cell with the undoped lattice, so the dopants form an ordered array, all of them substitutional, with no pairs, clusters or compensating defects. It doesn't show whether so much can be dissolved, or how much of it would be active in a real sample. In particular, one neutral dopant can't form a negative DX centre by taking another's electron.", "formula": "In31Al32P64Sn", "nearest_dopants_apart_ang": 16.1, "vectors_ang": [[16.066, 0.0, 0.0], [0.0, 16.066, 0.0], [8.033, 8.033, 11.388]]}, "structure": {"method": "r²SCAN in VASP 6.6.1 (our patched build), on a k-mesh of 3×3×3, through Γ, with our own optimiser. PBEsol first relaxed 6 starts with no symmetry in a cell of 64 atoms: the dopant on its site, with its neighbours moved out or in, with a bond broken in either of two ways, and shaken. r²SCAN then relaxed the lowest few there, each with the symmetry that it nearly had, and the best once more with no symmetry and a bond stretched. The lowest, and up to three others that might be lower at this concentration, were then relaxed in this cell. A form with less symmetry is taken only if it's lower by about 0.03 eV. In r²SCAN, a dopant whose valence differs from the replaced atom's began with a moment, and unless one is given lost it, or was lower without it. A hybrid's own relaxation, which wasn't run, might trap a carrier that this leaves free.", "site": "In site, beside 4 P", "point_group": "-42m", "keeps_the_site's_symmetry": true, "dopant's_move_ang": 0.0, "bonds_ang": ["P 2.569", "P 2.569", "P 2.569", "P 2.569"], "the_replaced_atom's_bonds_ang": ["P 2.538", "P 2.538", "P 2.538", "P 2.538"], "atoms_near_the_dopant_ang": ["Sn 0.000 0.000 0.000", "P -2.030 0.000 -1.574", "P 0.000 2.030 1.574", "P 0.000 -2.030 1.574", "P 2.030 0.000 -1.574", "In 0.000 4.030 -0.014", "In 0.000 -4.030 -0.014", "In 4.030 0.000 0.014", "In -4.030 0.000 0.014", "Al 2.022 2.008 2.859", "Al -2.008 -2.022 -2.859", "Al -2.008 2.022 -2.859", "Al 2.022 -2.008 2.859", "Al 2.008 -2.022 -2.859", "Al 2.008 2.022 -2.859", "Al -2.022 2.008 2.859", "Al -2.022 -2.008 2.859"]}, "lattice_strain": {"method": "r²SCAN in VASP 6.6.1 (our patched build): the doped cell's stress, less the undoped cell's and corrected for the plane waves' cutoff and the forces left on its atoms, over the host's stiffness. This is the strain that would free the cell, to first order, averaged over the dopant's orientations. It includes the free carriers' own effect. The bands below are at the undoped lattice, and the gap's further change is the undoped host's under this strain, in r²SCAN.", "known_error": "Against measured lattices, for 17 dopants in Si, Ge, diamond, GaAs, GaSb and two oxides, the median error in the strain over the dopants' density was 0.25 Å³, or 9%, with every sign right, which passed our check. In those oxides, Nb's in SrTiO₃ was 1% too large, and Sn's in In₂O₃ 37% too small. It has no layered host.", "mean_linear_strain_percent": 0.02, "by_axis_percent": {"across c": -0.046, "along c": 0.153}, "linear_strain_over_the_dopants'_density_ang3": 0.6, "gap's_further_change_eV": -0.006}, "bands": {"method": "Each method is a self-consistent run in VASP 6.6.1 (our patched build) on the structure above, with a Gaussian smearing of 0.08 eV and no spin–orbit coupling. Our own script unfolds its orbitals by projecting them on the host's Bloch states. A doped cell's band edge is where most of the weight of the host's edge state has gone, so the dopant's own states may lie in the gap beyond it. Where the dopant splits degenerate states, an edge or valley is the mean of those that fold onto one k-point of the cell. Changes are from the same cell with no dopant, and an edge's own shift is against the mean potential at the cores of the host's atoms beyond the dopant's neighbours. A share on an atom is that of the weight within all the atoms' spheres. Carriers count as free where over half of their orbital (or 35%, if that gives a whole number of them) lies on the host's few states nearest the edge, or nearly all on its nearest dozen, and the edge itself holds some. Two filled orbitals that share one such state evenly count as one. The plane waves reach 330 eV, with the PAW files Al_GW, In_d_GW, P_GW and Sn_d. Levels are from the doped cell's valence edge, and their ranges are over the k-points that were run. The dopant's own are the states with over a quarter of their weight on it, within the energies that were looked at. For these levels, an edge that isn't well defined is taken as the undoped cell's, aligned by the potential at the cores, or, in a cell with no free carriers or partly filled band, as its lowest empty level, if that is higher.", "known_error": "Which of a dopant's carriers are bound, and its own levels, weren't checked against measurements, and one dopant in a cell can't be a mixture of charge states. Mo on 6.25% of In₂O₃'s In sites has no free electrons here in HSE06, though measured Mo-doped films have 2 to 5×10²⁰ cm⁻³. In our tests on F in ZnO and Al in Si, a cutoff of 620 eV with finer grids moved the meta-GGAs' change of gap, Fermi level and mass by at most 1%. For Al in 54 atoms of Si, a finer k-mesh moved HSE06's by 3%, 1% and under 1%. The array's shape matters. For 147 dopants in two shapes of cell, scaled to one concentration, r²SCAN's change of gap differed by a median of 0.012 eV (28% of it), and for one in ten by over 0.04 eV, or more than its own size. ", "r²SCAN, a meta-GGA": {"k_mesh": "3×3×3, through Γ", "spin": "It was started with a moment, and lost it.", "outcome": "The dopant mixes so strongly with the host's conduction band that its electrons are neither clearly free nor clearly bound, so they are given no number, Fermi level or mass.", "undoped_gap_eV": 1.919, "gap_change_eV": -0.024, "conduction_edge": {"shift_eV": -0.039, "weight_kept_percent": 98, "on_the_dopant_percent": 4.1}, "valence_edge": {"shift_eV": -0.016, "weight_kept_percent": 99, "on_the_dopant_percent": 0.2}, "next_valleys": [{"band": "conduction", "at": "0.21 of the way from Γ to Z", "from_the_edge_when_undoped_eV": 0.133, "change_eV": 0.052}, {"band": "conduction", "at": "R", "from_the_edge_when_undoped_eV": 0.264, "change_eV": 0.069}], "conduction_band_at_the_level_that_one_electron_for_each_dopant_would_reach": {"slope_over_the_undoped_band's": 0.95, "at_each_pair_of_k_points": [0.87, 0.96, 0.96, 0.97], "with_only_the_seven_nearest_put_down_to_the_array": 0.93, "with_the_array's_own_slowing": 0.9, "weight_kept_percent": 67, "on_the_dopant_percent": 12.0, "mostly_in_its_shell": "s", "on_the_replaced_atom_when_undoped_percent": 1.4}, "notes": ["It may also have a state with a moment, as another method does. Their energies weren't compared."]}, "TASK, a meta-GGA made for band gaps": {"k_mesh": "3×3×3, through Γ", "spin": "It was started with a moment, and the array's moments are all parallel. An edge's level is the two spins' mean.", "outcome": "The dopant mixes so strongly with the host's conduction band that its electrons are neither clearly free nor clearly bound, so they are given no number, Fermi level or mass.", "moment_bohr_magnetons": {"in_the_dopant's_sphere": 0.07, "in_its_neighbours'": 0.13}, "undoped_gap_eV": 2.309, "conduction_edge": {"note": "It isn't well defined, since the dopant spreads its weight over levels that lie well apart.", "split_in_the_minority_spin_between": [{"shift_eV": -0.212, "weight_percent": 55}, {"shift_eV": 0.129, "weight_percent": 43}]}, "valence_edge": {"shift_eV": -0.014, "weight_kept_percent": 99, "on_the_dopant_percent": 0.2, "minority_spin_over_majority_eV": 0.003}, "next_valleys": [{"band": "conduction", "at": "0.21 of the way from Γ to Z", "from_the_edge_when_undoped_eV": 0.373, "change_eV": null}, {"band": "conduction", "at": "R", "from_the_edge_when_undoped_eV": 0.367, "change_eV": null}], "impurity_bands_in_the_gap": [{"spin": "majority", "mean_eV": 2.26, "range_eV": [1.99, 2.39], "filled_percent": 71, "on_the_dopant_percent": 26, "on_its_neighbours_percent": 41, "can_hold_electrons": 1}], "energies_looked_at_eV": [-1.2, 4.3], "notes": ["This method puts another state lowest at the conduction edge's k-point than the others do, so its edge and its change of gap are that state's."]}, "LAK, a meta-GGA made for gaps and bonding": {"k_mesh": "3×3×3, through Γ", "spin": "It was started with a moment, and the array's moments are all parallel. An edge's level is the two spins' mean.", "outcome": "The dopant mixes so strongly with the host's conduction band that its electrons are neither clearly free nor clearly bound, so they are given no number, Fermi level or mass.", "moment_bohr_magnetons": {"cell": 0.67, "in_the_dopant's_sphere": 0.11, "in_its_neighbours'": 0.18}, "undoped_gap_eV": 2.322, "gap_change_eV": -0.02, "conduction_edge": {"shift_eV": -0.034, "weight_kept_percent": 98, "on_the_dopant_percent": 4.1, "minority_spin_over_majority_eV": 0.014}, "valence_edge": {"shift_eV": -0.014, "weight_kept_percent": 99, "on_the_dopant_percent": 0.3, "minority_spin_over_majority_eV": 0.004}, "next_valleys": [{"band": "conduction", "at": "0.21 of the way from Γ to Z", "from_the_edge_when_undoped_eV": 0.137, "change_eV": null}, {"band": "conduction", "at": "R", "from_the_edge_when_undoped_eV": 0.323, "change_eV": 0.031}], "impurity_bands_in_the_gap": [{"spin": "majority", "mean_eV": 2.22, "range_eV": [1.97, 2.34], "filled_percent": 79, "on_the_dopant_percent": 28, "on_its_neighbours_percent": 39, "can_hold_electrons": 1}], "dopant's_own_levels": [{"shell": "s", "lies": "in the gap", "spin": "majority", "mean_eV": 2.22, "range_eV": [1.97, 2.34], "filled_percent": 78, "on_the_dopant_percent": 28}], "energies_looked_at_eV": [-1.2, 4.0]}, "no_result": {"HSE06": "It wasn't run in this cell."}}, "run_times": ["PBEsol relaxation of a doped cell in VASP, 6 runs (64 atoms): 256 to 403 s each on 8 vCPUs (AMD EPYC, Intel Xeon).", "r²SCAN relaxation of a doped cell in VASP, 4 runs (64 to 128 atoms): 562 to 4,254 s each on 32 vCPUs (AMD EPYC, Intel Xeon).", "r²SCAN bands of the doped cell in VASP, 2 runs (128 atoms): 3,125 to 5,102 s each on 32 vCPUs (AMD EPYC).", "r²SCAN bands of the undoped cell in VASP (128 atoms): 2,652 s on 32 vCPUs (AMD EPYC).", "r²SCAN bands of the undoped cell with carriers in a uniform background in VASP (128 atoms): 2,495 s on 32 vCPUs (Intel Xeon).", "TASK bands of the doped cell in VASP (128 atoms): 4,655 s on 32 vCPUs (AMD EPYC).", "TASK bands of the undoped cell in VASP (128 atoms): 2,562 s on 32 vCPUs (AMD EPYC).", "LAK bands of the doped cell in VASP (128 atoms): 4,745 s on 32 vCPUs (AMD EPYC).", "LAK bands of the undoped cell in VASP (128 atoms): 2,000 s on 32 vCPUs (Intel Xeon).", "r²SCAN stress of the doped cell in VASP (128 atoms): 6,053 s on 32 vCPUs (Intel Xeon).", "r²SCAN stress of the undoped cell in VASP (128 atoms): 1,958 s on 32 vCPUs (AMD EPYC)."]}